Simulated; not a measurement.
{"formula": "LiCu2F6", "space_group": "P4_2/mnm", "property": "relaxed structure and formation energy", "method": {"name": "r²SCAN", "program": "dft", "known_error": "On oxides and halides in our tests, it missed measured formation enthalpies by 0.07 eV per atom and volumes by 1% on average. Its competing phases and elements may have used any of our builds. Put on one zero, their energies agreed within 0.13 meV per atom in nine of ten, but about one magnetic run in fifty ended in another state."}, "notes": ["A learned potential took the relaxation's first steps, and DFT finished it. No distortion of lower symmetry was looked for, except any that an order of spins or orbitals brings, so the crystal may be unstable against one.", "The hull is built from a list of measured and predicted phases of these elements, in the same method. Most of those were relaxed by a learned potential and then loosely by DFT, which in a few left the potential's cell as it was.", "In our tests the cohesive energies of 22 transition metals missed by 0.4 eV per atom on average, and a compound carries its elements' errors in proportion.", "A label such as F1 counts that element's sites, in the structure's order.", "The formation energy is relative to bcc Li, fcc Cu and F₂ molecules.", "The relaxed crystal is itself among the listed phases, one from the Materials Project.", "Its gap is called direct or indirect in the zone of the magnetic cell, which is twice as large as the crystal's primitive cell and folds its bands.", "r²SCAN can choose the wrong magnetic order, or give one to a crystal that really has none."], "caution": "Some of these results are doubtful; see the notes after them.", "values": {"formation_energy_eV_per_atom": -2.099, "energy_above_hull_meV_per_atom": 0, "cohesive_energy_eV_per_atom": 3.73, "band_gap_eV": 0.36, "gap_is_direct": false, "least_direct_gap_eV": 0.42, "density_g_per_cm3": 4.35, "volume_Å3_per_atom": 10.53, "magnetic_order": "antiferromagnetic", "kind_of_order_is_decided_in_this_method": true, "net_moment_μB_per_formula_unit": 0.0, "dimensions_of_bonding": 3, "is_polar": false, "nearest_neighbours_Å": {"Cu–F": 1.91, "Li–F": 2.01}, "neighbours": {"Li": "6 F (4 at 2.01 and 2 at 2.03 Å) [LiF₆ octahedron, angles 80 to 100°]", "Cu": "6 F (2 at 1.91, 2 at 1.94 and 2 at 1.98 Å) [CuF₆ octahedron, angles 80 to 97°]", "F1": "2 Cu at 1.94 Å and 1 Li at 2.03 Å", "F2": "2 Cu at 1.91 and 1.98 Å and 1 Li at 2.01 Å"}, "shortest_distances_of_other_pairs_Å": {"Li–Cu": 2.94, "Cu–Cu": 2.98}, "lowest_mixture_of_other_formulas": [{"formula": "LiCuF4", "space_group": "P2_1/c", "share_of_atoms": 0.667, "formation_energy_eV_per_atom": -2.191, "structure_is_from": "the Materials Project"}, {"formula": "CuF2", "space_group": "P2_1/c", "share_of_atoms": 0.333, "formation_energy_eV_per_atom": -1.833, "structure_is_from": "the Materials Project"}], "energy_above_that_mixture_meV_per_atom": -28}, "structure": {"cell": {"a": 4.625, "c": 8.86}, "sites": [["Li", "2a", 0, 0, 0], ["Cu", "4e", 0, 0, 0.3318], ["F", "4f", 0.3101, 0.3101, 0], ["F", "8j", 0.3022, 0.3022, 0.3264]], "relaxed_in": "r²SCAN", "before_relaxation": {"source": "a calculated one from the Materials Project", "space_group": "P4_2/mnm", "cell": {"a": 4.597, "c": 8.873}, "sites": [["Li", "2a", 0, 0, 0], ["Cu", "4e", 0, 0, 0.3319], ["F", "4f", 0.3085, 0.3085, 0], ["F", "8j", 0.3024, 0.3024, 0.3282]]}}, "notes_on_the_results": {"notes": ["Through its 6 F, Li shares edges with 2 Cu, and corners with 8 Cu. Through its 6 F, Cu shares edges with 1 Li and 1 Cu, and corners with 4 Li and 4 Cu (Cu–F–Cu 134°).", "Learned potentials relaxed some other structures of this formula and put them higher, and DFT didn't calculate them, so one may still be lower. The nearest are in space groups P2_1/c and C2/c, and are estimated to lie about 45 and 105 meV per atom higher.", "In its magnetic order, a distortion strains the crystal by up to 1.8% and shifts atoms by up to 0.02 Å, which is averaged out in the structure that is given. Before that averaging, half of Cu has 6 F (2 at 1.89, 2 at 1.92 and 2 at 1.96 Å) and half has 6 F (4 at 1.92 and 2 at 2.03 Å).", "Without a U, the gap in r²SCAN of a compound with moments on an open d shell can be several times too narrow."]}, "run_times": {"relaxation_and_ground_state": ["The learned potential PET-MAD, first guess at the structure, which DFT may not use (18 atoms): 18 s on 4 vCPUs (AMD EPYC).", "r²SCAN single point, 6 runs (18 atoms): from 7 s (150 k-points, light settings) to 19 s (150 k-points, spin-polarised, light settings) on 4 vCPUs (AMD EPYC), summing to 73 s.", "r²SCAN single point, 16 runs (spin-polarised): from 8 s (18 atoms, 150 k-points, light settings) to 31 s (36 atoms, 128 k-points) on 16 vCPUs, summing to 4.7 min.", "r²SCAN relaxation, 3 runs (spin-polarised): from 15 s (18 atoms, 192 k-points, 9 steps) to 36 s (36 atoms, 75 k-points, 7 steps) on 16 vCPUs (AMD EPYC), summing to 81 s.", "r²SCAN single point with band energies, 2 runs (36 atoms, 128 k-points, spin-polarised): 34 s (bands at 28 k-points) and 49 s (bands at 96 k-points) on 16 vCPUs (AMD EPYC).", "Together these used 2.1 vCPU-hours."]}}